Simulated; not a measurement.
{"formula": "Sn7GeO16", "space_group": "Immm", "property": "thermal expansion", "method": {"name": "the quasi-harmonic approximation to first order (Grüneisen's relation), by finite displacements in r²SCAN", "program": "The DFT code for the forces and stresses, with our own scripts for the phonons and their sums", "known_error": "In our test of r²SCAN on 31 insulators without moments, mostly simple and all bonded in three dimensions, the mean coefficient near 300 K was typically 9% from the measured one, and nine in ten were within 20%, while the seven whose axes were compared, all uniaxial, were typically 1 × 10⁻⁶/K off along an axis and 4 at worst, which a crystal that expands more may exceed."}, "notes": ["The phonons are frozen waves at 4 special wavevectors, in supercells of up to 48 atoms, with the crystal pulled and pushed by up to 0.8%.", "The modes and the stiffness are kept as at 0 K, so above 300 K a real crystal's coefficient usually rises further than these do.", "The full quasi-harmonic approximation, which lets the crystal soften as it swells and here, as a simplification, takes each frequency as a straight line in the strain, tends to overshoot in insulators.", "The listed modes are at the volume of 0 K, and their Grüneisen parameters are for pressure from all sides. A single mode's is less sure than a group's, above all at a low frequency.", "Left out are defects, melting and other changes of phase, and any anharmonicity beyond the modes' shift with strain.", "A mean coefficient is over the directions, and at one temperature unless a range is named. The bulk moduli are Reuss's bound. Those at 0 and 300 K are the static lattice's at those temperatures' volumes, so they have only the softening that comes from swelling. The modes are grouped by frequency, and their Grüneisen parameters are weighted by heat capacity. Those, the thermal pressures and any compliances are at the volume of 0 K with zero-point motion, and the mean coefficient is the thermal pressure over three times the modulus there.", "Wavevectors q are in the reciprocal axes of the conventional cell.", "The values leave out spin–orbit coupling.", "The remaining notes are on the crystal's structure and ground state.", "The gap of an oxide of Zn, Cd, In or tetravalent Sn in r²SCAN is often half the real one."], "values": {"mean_linear_expansion_at_300_K_1e-6_per_K": 3.9, "expansion_by_axis_at_300_K_1e-6_per_K": {"a": 3.9, "b": 4.4, "c": 3.6}, "thermal_pressure_by_axis_at_300_K_MPa_per_K": {"a": 2.2, "b": 2.3, "c": 2.8}, "compliances_at_0_K_per_TPa": {"S11": 2.87, "S22": 2.74, "S33": 2.98, "S12": 0.34, "S13": -1.14, "S23": -0.98}, "mean_linear_expansion_by_temperature_1e-6_per_K": {"100 K": 0.9, "200 K": 2.6, "300 K": 3.9, "400 K": 4.7, "500 K": 5.1, "700 K": 5.6, "1000 K": 5.8, "1300 K": 5.9}, "mean_linear_expansion_from_300_to_1000_K_1e-6_per_K": 5.3, "fully_quasi_harmonic_expansion_at_300_K_1e-6_per_K": 4.0, "mean_gruneisen_parameter_at_300_K": 0.91, "mean_frequency_by_third_of_the_modes_cm-1": {"lowest": 171, "middle": 361, "highest": 631}, "gruneisen_parameter_by_third_of_the_modes": {"lowest": 0.5, "middle": 1.0, "highest": 1.6}, "part_of_mean_expansion_by_third_of_the_modes_1e-6_per_K": {"lowest": 0.9, "middle": 1.5, "highest": 1.5}, "thermal_pressure_at_300_K_MPa_per_K": 2.4, "zero_point_swelling_percent_of_volume": 0.63, "volume_at_300_K_Å3_per_atom": 11.83, "density_at_300_K_g_per_cm3": 6.78, "static_bulk_modulus_GPa": 205, "bulk_modulus_at_0_K_GPa": 200, "bulk_modulus_at_300_K_GPa": 198, "heat_capacity_at_constant_pressure_at_300_K_J_per_K_mol_atoms": 18.5, "specific_heat_at_300_K_J_per_g_K": 0.382, "calculated_wavevectors": [{"at": "q = (0, 0, 1)", "percent_of_zone": 25.0, "modes_as_cm-1_and_gruneisen_parameter": [[85, -0.5], [85, -0.6], [87, 0.5], [92, 0.0], [92, 0.1], [97, 0.7], [108, -1.5], [121, 0.4], [122, -0.6], [128, 0.5], [181, -1.75], [182, -1.65], [194, 1.96], [196, 0.97], [201, 0.99], [207, 3.45], [219, 0.09], [228, 1.1], [229, 1.68], [231, 0.5], [233, -0.6], [237, 0.34], [244, 0.72], [252, 0.37], [253, 0.79], [257, 1.03], [258, -0.21], [260, 1.35], [262, -0.07], [264, 1.85], [265, 0.32], [271, 0.52], [272, -0.01], [286, 0.39], [314, 0.71], [331, 0.82], [347, 0.48], [362, 1.62], [366, 1.44], [370, 0.69], [446, 1.7], [484, 1.39], [495, 1.5], [499, 1.33], [500, 1.34], [502, 1.67], [521, 2.04], [527, 1.29], [530, 1.27], [534, 2.36], [535, 1.19], [535, 1.11], [546, 1.48], [576, 1.25], [580, 1.31], [580, 1.5], [583, 1.13], [589, 2.38], [596, 2.26], [597, 2.23], [604, 2.11], [614, 1.49], [641, 2.14], [651, 1.39], [671, 1.18], [679, 1.33], [711, 1.64], [722, 1.56], [745, 1.59], [749, 1.57], [752, 1.62], [775, 1.6]]}, {"at": "q = (0, 1/2, 1/2)", "percent_of_zone": 25.0, "modes_as_cm-1_and_gruneisen_parameter": [[72, -0.2], [76, -0.1], [112, -0.6], [116, 0.9], [119, -0.5], [124, 0.8], [137, 0.4], [148, 1.5], [155, 1.3], [158, 1.2], [159, 0.9], [169, 1.0], [176, -0.79], [179, -1.33], [181, 1.47], [196, 1.31], [200, 1.32], [201, 2.44], [210, 1.22], [224, 1.31], [231, -0.46], [235, -0.13], [252, 0.18], [253, -0.13], [258, 1.75], [262, -0.14], [267, 0.13], [272, 0.38], [275, 0.2], [284, 0.84], [288, 0.95], [292, 0.88], [302, 1.01], [309, 0.63], [313, 0.48], [314, 0.62], [328, 0.74], [331, 1.04], [352, 1.14], [372, 0.85], [447, 1.89], [461, 1.79], [480, 1.76], [488, 1.73], [488, 1.47], [498, 1.86], [500, 1.47], [501, 1.27], [514, 1.35], [525, 1.95], [526, 1.2], [548, 1.31], [555, 1.36], [560, 1.1], [569, 1.21], [573, 1.12], [574, 1.18], [593, 2.31], [598, 2.21], [615, 1.6], [623, 1.47], [640, 2.16], [640, 1.39], [642, 1.53], [682, 1.66], [706, 1.63], [719, 1.73], [732, 1.61], [734, 1.63], [743, 1.62], [756, 1.63], [779, 1.62]]}, {"at": "q = (1/2, 0, 1/2)", "percent_of_zone": 25.0, "modes_as_cm-1_and_gruneisen_parameter": [[71, -0.2], [72, -0.3], [109, -0.7], [118, 0.9], [120, 1.2], [132, 0.3], [138, 0.5], [138, 0.4], [159, 0.6], [160, 2.0], [166, 1.2], [167, 0.7], [176, -1.2], [178, 1.56], [179, -1.12], [189, 1.53], [189, 1.48], [206, 0.68], [211, 1.31], [212, 1.5], [224, -0.57], [239, -0.48], [241, -0.38], [257, 0.35], [260, 0.89], [261, -0.01], [273, -0.02], [275, 1.14], [279, 0.71], [280, 0.75], [288, 0.24], [304, 1.1], [307, 0.5], [308, 0.59], [316, 1.1], [319, 0.96], [322, 0.54], [348, 0.96], [357, 0.95], [368, 0.97], [432, 2.38], [458, 1.54], [471, 1.57], [480, 1.61], [483, 1.55], [497, 1.62], [506, 1.42], [512, 1.46], [525, 1.72], [533, 2.3], [541, 1.14], [542, 1.24], [544, 1.18], [556, 1.41], [560, 1.24], [577, 1.62], [591, 2.22], [593, 1.12], [597, 1.2], [601, 2.22], [607, 1.76], [622, 1.48], [641, 1.57], [647, 1.6], [689, 1.63], [712, 1.67], [716, 1.55], [732, 1.59], [742, 1.71], [748, 1.61], [759, 1.64], [780, 1.67]]}, {"at": "q = (1/2, 1/2, 0)", "percent_of_zone": 25.0, "modes_as_cm-1_and_gruneisen_parameter": [[115, 0.6], [116, 0.6], [127, -0.2], [132, 0.1], [142, 1.3], [145, 0.8], [148, 2.0], [149, 1.5], [153, 1.3], [155, 1.7], [159, 0.9], [161, 1.1], [165, 1.1], [165, 0.8], [168, 1.4], [181, 0.98], [194, 1.77], [203, 1.55], [227, -0.65], [230, -0.5], [230, -0.57], [241, -0.18], [242, 0.16], [249, -0.05], [253, 0.85], [258, 1.23], [264, 1.21], [266, 0.18], [267, 0.95], [272, 0.34], [272, 0.17], [281, 0.15], [312, 0.39], [314, 0.42], [327, 0.5], [330, 0.74], [336, 1.1], [344, 1.05], [365, 0.86], [366, 1.0], [432, 1.77], [437, 2.4], [453, 1.44], [480, 1.97], [485, 2.06], [492, 1.76], [502, 1.72], [503, 1.53], [511, 1.53], [522, 1.29], [523, 1.46], [532, 1.21], [535, 1.35], [539, 1.12], [549, 1.2], [572, 1.13], [587, 1.72], [608, 1.68], [620, 1.49], [632, 1.52], [634, 1.67], [636, 1.44], [641, 1.45], [656, 1.7], [679, 1.72], [707, 1.68], [729, 1.68], [734, 1.69], [741, 1.71], [741, 1.73], [767, 1.65], [776, 1.69]]}]}, "structure": {"cell": {"a": 6.671, "b": 6.682, "c": 12.634}, "sites": [["Sn", "2a", 0, 0, 0], ["Sn", "4i", 0, 0, 0.2544], ["Sn", "4j", 0.5, 0, 0.1233], ["Sn", "4j", 0.5, 0, 0.3765], ["Ge", "2c", 0.5, 0.5, 0], ["O", "4e", 0.3035, 0, 0], ["O", "4f", 0.2051, 0.5, 0], ["O", "8l", 0, 0.1872, 0.3849], ["O", "8l", 0, 0.1944, 0.1268], ["O", "8m", 0.3064, 0, 0.2491]], "relaxed_in": "r²SCAN", "starting_structure": "an ordered model of a disordered alloy, made by putting other elements into a structure from the Materials Project or the Crystallography Open Database and relaxing it with the learned potential PET-OMat"}, "ground_state": {"method": "r²SCAN", "program": "dft", "energy_above_hull_meV_per_atom": 20, "magnetic_order": "none"}, "notes_on_the_results": {"notes": ["As a check, a set that samples the zone more coarsely (one special wavevector, in a supercell of 48 atoms) gives a mean coefficient of 3.9 × 10⁻⁶/K and a mean Grüneisen parameter of 0.89. Along an axis the two sets' coefficients differ by up to 0.3 × 10⁻⁶/K. Both sets were chosen by the learned potentials PET-OMAD and PET-MAD, which give 4.8 and 4.6 × 10⁻⁶/K for the mean coefficient, on structures that the potentials relaxed and DFT didn't.", "In the coarser set of wavevectors, the Grüneisen parameters of the groups of modes differ by up to 0.04, and their mean frequencies by up to 1%.", "Modes with a negative Grüneisen parameter cancel 8% of what the rest adds to the mean coefficient. In the coarser set that share is 9%.", "In DFT the crystal has no imaginary mode at the wavevectors that were calculated for these numbers, near the volume that zero-point motion gives it. It is stable throughout the zone in the learned potentials PET-OMAD, PET-MAD and PET-OMat, on structures that the potentials relaxed and DFT didn't.", "A separate calculation of its harmonic spectrum, by frozen waves, found no imaginary mode at its own wavevectors."]}, "run_times": {"this_property": ["The learned potential PET-OMAD, relaxation, and quasi-harmonic phonons in supercells (24-atom unit cell): 6.0 min on 4 vCPUs (Intel Xeon).", "The learned potential PET-MAD, relaxation, and quasi-harmonic phonons in supercells (24-atom unit cell): 7.3 min on 4 vCPUs (Intel Xeon).", "The learned potential PET-OMat, relaxation, and quasi-harmonic phonons in supercells (24-atom unit cell): 5.8 min on 4 vCPUs (Intel Xeon).", "r²SCAN single point, 38 runs (24 atoms, 75 k-points): 11 to 22 s each on 4 vCPUs (AMD EPYC), summing to 10 min.", "r²SCAN single point, 468 runs (48 atoms): from 25 s (48 k-points) to 2.1 min (60 k-points) on 16 vCPUs (AMD EPYC), summing to 5.8 h.", "Together these used 95 vCPU-hours."]}}